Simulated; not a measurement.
{"film": "amorphous Ga–Zn oxide (Ga:Zn = 1:2)", "defect": "one added O", "series": "Added O atoms in amorphous Ga–Zn oxide (Ga:Zn = 1:2), from site to site", "method": "Plane-wave PAW DFT in our DFT code, at the one k-point (¼, ¼, ¼) and at the film's own fixed lattice. r²SCAN found the structures, with the middle of a smooth cutoff at 330 eV in the searches and then at 540 eV. HSE06, DD-PBE0 and HISS are single points at those structures, at 510 eV. DD-PBE0 has 1/ε∞ = 0.302 of exact exchange, by the film's calculated ε∞, and HISS is a double range-separated hybrid. An even number of electrons was relaxed without spin, and then tested for a lower magnetic state in r²SCAN, but in the hybrids only at a peroxide's saddles with a narrow gap. \"HSE06, relaxed\" is no single point, but has each structure converged again in HSE06. At each charge DFT relaxed starting structures about the site. Where a first round of those gave a form of the wanted sort, with an even number of electrons, a learned potential proposed more. The lowest form of that sort was taken, which needn't be the lowest in the cell. Where hops were searched, it then settled, step by step, into any lower minimum that it reaches with its charge kept, either over less than 0.2 eV or, if that minimum is no hop away, by a way no higher than its lowest hop. The film wasn't annealed about it. At −2 the added O is an oxide ion like the rest, and is taken to be the one that is left over when all O are matched to the perfect film's sites by the least movement. At 0 two O are bonded, as a peroxide. The first starts lay within about 3.5 Å of the chosen O, and were followed wherever they relaxed to. The charge −1, which has one hole within 4.2 Å of the added O, was searched from their forms. A single hole counts as trapped if two atoms have at least 0.45 of its spin in r²SCAN, by Hirshfeld's moments. r²SCAN tends to spread a hole, and to distort the film too little about it. It may find none where a hybrid would, and the hybrids' single points may bind one too weakly. That, or a missed form, would make the correlation energy U too low. So a hole was also relaxed in HSE06 directly, with the metals pushed back from one O near the defect, and the spin set there. It began from r²SCAN's lowest minimum, or from the form with no hole, and r²SCAN's starts may include its result. In \"HSE06, relaxed\", levels and comparisons between sites take the lower of the two forms, unless that hole went over 4.2 Å away. Where it's over 0.1 eV the lower, those comparisons leave out the other methods' values that involve this charge, as a film's means always do. They leave out those values in every method where HSE06's hole didn't stay at the defect, and r²SCAN's lies over 0.2 eV above one that spread or went elsewhere. A formation energy has the Fermi level at the same method's conduction edge, counts O from ½O₂ at rest, and has Kumagai and Oba's correction for a charge's images. A level (q/q′) is the Fermi level at which those charges' lowest forms tie. Unless they say otherwise, levels are counted from the same method's conduction edge in the perfect cell, with its atoms at rest, so a positive one is in the band. The valence edge is that cell's highest filled level, and a level under it means that the holes would rather be in the band. Two charges' forms may lie at different places, and what is calculated from both then includes the energy of that move. The edges are from a 2×2×2 mesh through Γ. Electrons that spread over more than a quarter of the atoms are the band's, and give no value. Atoms' charges and spins, lengths and harmonic wavenumbers are r²SCAN's, the last with all but the defect's own atoms held. A free energy adds the ideal gases, those atoms' modes and an O₂'s spin states, less the chosen O's three modes for each O of the film that those atoms include or replace, and no other change in the film's vibrations or edges. To see whether the glass itself had relaxed, each of r²SCAN's forms was undone and relaxed, which can miss a gain. A form one hop away wasn't, and may include one. It's the end of a hop that was recorded, and others may end lower. In, Ga and Zn count as bonded to O, F or N within 2.65, 2.35 and 2.5 Å, and to Cl within 0.35 more. Two anions are bonded within 2.1 Å, or 2.3 with Cl. A metal's count of O leaves out an added O₂. Its bond to O is broken or made if it passes that length by 0.15 Å on both sides. Coordinates are in Å from the middle of the defect's anions, or from the O that has most of a lone hole, as are a form's distances to the chosen site and to other forms. The film's change leaves out any atom that is added or taken out, with its bonds.", "film's_making": "The film is modelled by 7 cubic, periodic and stoichiometric cells of 156 atoms, with no surface and no hydrogen of their own. A learned potential cooled each from a melt, at 30 K/ps from 1,900 to 700 K, at no pressure. Most compositions were cooled more slowly, but those like this one then tend to crystallise. 1 more of this film's cells was dropped for beginning to crystallise. r²SCAN relaxed the cells to zero pressure, though a cube keeps a shear stress of about 1 GPa, and aged them: it put a vacancy (neutral, and +2) or a proton at each O, or a hydride beside each metal atom, relaxed, undid that and relaxed again, and kept any form that was over 0.04 eV lower with no O–O or metal–metal bond. A wider search can still find lower ones. A sputtered or ALD film isn't made so, and its structure may differ.", "known_errors": "At 30 sites of ten such defects in three compositions, r²SCAN's search was repeated with up to twice the starts and other random shakes. Of their 55 forms, 51 kept their energy within 0.05 eV. The other four differed by 0.3 to 0.5 eV (20 to 35% of r²SCAN's mean gap), two each way, so a search can miss a lower form. In cells four times as large, relaxed again in r²SCAN at the lower cutoff and with no new search, 55 formation energies moved by 0.13 eV, and 39 levels by 0.12 (root mean squares; both about 9% of that gap). Those of charged added O, of two holes and of two trapped electrons moved by up to 0.5. At the same structures, 16 r²SCAN levels differed in VASP by 0.04 eV, and 47 formation energies by 0.08 (root mean squares; 3 and 6% of that gap). From each method's conduction edge, 27 two-electron levels of added O, and of N, F or Cl in an O's place, lay on average 0.60 eV higher in r²SCAN than in the RPA with G₀W₀'s edge, and 0.42 higher in HSE06 (20 and 14% of G₀W₀'s gap). DD-PBE0's and HISS's differed from the RPA's by 2 and 4% of it (root mean squares).", "lab_check": "No energy or level of this defect in an amorphous film was compared with a measurement, so those and their trends with composition are unchecked. We found no sound measured energy of a peroxide of In, Ga or Zn. In crystals, the enthalpies of making Li₂O₂, SrO₂ and BaO₂ from their metals' oxides and O₂ were compared with measured ones, at 298 K and with r²SCAN's harmonic modes. HSE06's were too high by 0.29 eV for each added O (a root mean square; 49% of their size), which misses our bar of 0.2 eV, DD-PBE0's by 49%, HISS's by 41% and r²SCAN's by 27%. HSE06's changes between metals were off by 17% of the measured changes, within our bar of 50%. HSE06's gap of amorphous InGaZnO₄ is 21% under measured ones, and DD-PBE0's and HISS's are 8 to 9% over.", "cell": {"atoms": "Ga24 Zn48 O84", "side_Å": 12.67, "film's_density_g/cm³": 5.14}, "site": "cell 5, site 116, an O that was chosen at random, apart from its cell's others", "cell's_gap_eV": {"r²SCAN": 1.56, "HSE06": 2.77, "DD-PBE0": 3.98, "HISS": 3.66, "HSE06, relaxed": 2.79}, "calculated_static_permittivity_in_the_correction": 10.6, "charges": [{"charge": "0", "starting_structures": "51", "it_is": "a peroxide ion", "bonds": ["O–O at 1.470 Å"], "its_anions": [{"atom": "O", "its_metals_(and_how_many_O_each_has)": "Zn at 1.96 Å (4 O), Ga at 1.98 Å (5 O)", "Bader_charge_e": -0.71}, {"atom": "O", "its_metals_(and_how_many_O_each_has)": "Ga at 1.89 Å (4 O), Zn at 2.08 Å (5 O)", "Bader_charge_e": -0.69}], "from_the_chosen_site_Å": 3.05, "film's_change": {"furthest_move": "Ga by 0.58 Å", "move_over_0.5_Å": "1 Ga and 1 O", "bonds_broken": "1 Ga–O", "bonds_made": "1 Ga–O and 1 Zn–O"}, "atoms_within_3.5_Å_xyz": "O 0.37 -0.60 0.21; O -0.37 0.60 -0.21; Ga -2.22 0.26 -0.41; Ga 2.23 -0.02 0.55; Zn -0.79 -1.97 1.00; Zn 0.05 0.78 -2.24; O 2.08 1.02 -1.10; O -2.44 -1.60 -0.28; O -2.09 0.68 -2.17; O 0.37 -1.04 -2.94; O 2.09 -0.52 2.37; Zn 1.92 -1.85 -1.95; O 2.86 -1.65 -0.19; Zn 1.31 2.90 -1.09; O -3.17 0.76 1.03", "its_own_atoms'_wavenumbers_cm⁻¹": [928, 583, 501, 330, 253, 152], "formation_energy_eV": {"r²SCAN": 0.99, "HSE06": 1.17, "DD-PBE0": 1.16, "HISS": 1.14, "HSE06, relaxed": 1.15}, "to_add_for_a_free_energy_eV": {"against": "0.2 bar of O₂"}}, {"charge": "−1", "starting_structures": "8", "its_anions": [{"atom": "O", "its_metals_(and_how_many_O_each_has)": "Zn at 1.83 Å (4 O), Zn at 1.94 Å (4 O), Zn at 1.97 Å (4 O)", "Bader_charge_e": -1.22, "spin": 0.12}], "atoms_with_at_least_0.1_of_the_hole's_spin": [{"atom": "O", "its_metals_(and_how_many_O_each_has)": "Ga at 1.85 Å (5 O), Zn at 1.89 Å (4 O), Zn at 1.99 Å (5 O)", "Bader_charge_e": -1.14, "spin": 0.26, "is_the_defect's_own_atom": false}, {"atom": "O", "its_metals_(and_how_many_O_each_has)": "Zn at 1.90 Å (3 O), Zn at 1.91 Å (4 O), Zn at 2.12 Å (5 O), Zn at 2.19 Å (5 O)", "Bader_charge_e": -1.16, "spin": 0.21, "from_the_first_Å": 2.52, "is_the_defect's_own_atom": false}, {"atom": "O", "its_metals_(and_how_many_O_each_has)": "Zn at 1.83 Å (4 O), Zn at 1.94 Å (4 O), Zn at 1.97 Å (4 O)", "Bader_charge_e": -1.22, "spin": 0.12, "from_the_first_Å": 3.0, "is_the_defect's_own_atom": true}], "from_the_chosen_site_Å": 7.29, "film's_change": {"furthest_move": "O by 1.13 Å", "move_over_0.5_Å": "3 O and 1 Zn", "bonds_broken": "2 Zn–O", "bonds_made": "3 Zn–O"}, "atoms_within_3.5_Å_xyz": "O 0.00 0.00 0.00; Zn 0.91 0.72 -1.42; Zn 0.62 0.49 1.77; Zn -1.50 -1.25 -0.26; O -2.26 -0.70 1.49; O 2.26 1.38 1.41; O -2.66 0.02 -1.46; O -0.57 2.15 -2.12; O 0.46 -1.06 2.90; Ga -2.20 1.78 -1.31; O -0.61 1.86 2.50; Zn -2.36 1.14 1.91; O -1.16 -2.77 -1.47; Ga -1.24 -1.72 2.65; O 2.13 2.28 -1.47; O 1.89 -0.07 -2.89; O -2.35 2.52 0.37; Zn -0.57 3.25 1.13", "formation_energy_eV": {"r²SCAN": -0.8, "HSE06": -0.34, "DD-PBE0": -0.77, "HISS": -0.65, "HSE06, relaxed": -0.55}, "of_which_the_images'_correction_in_r²SCAN_eV": 0.14, "the_hole_as_it_relaxed_in_HSE06_directly,_with_that_method's_lengths_and_spins": {"its_anions": [{"atom": "O", "its_metals_(and_how_many_O_each_has)": "Zn at 1.82 Å (4 O), Zn at 1.94 Å (4 O), Zn at 1.96 Å (4 O)"}], "atoms_with_at_least_0.1_of_the_hole's_spin": [{"atom": "O", "its_metals_(and_how_many_O_each_has)": "Ga at 1.87 Å (5 O), Zn at 1.97 Å (4 O), Zn at 2.02 Å (5 O)", "spin": 0.48, "is_the_defect's_own_atom": false}, {"atom": "O", "its_metals_(and_how_many_O_each_has)": "Zn at 1.89 Å (3 O), Zn at 1.92 Å (4 O), Zn at 2.31 Å (5 O), Zn at 2.35 Å (5 O)", "spin": 0.39, "from_the_first_Å": 2.22, "is_the_defect's_own_atom": false}], "from_the_chosen_site_Å": 7.24, "from_the_other_charges'_forms_Å": {"0": 7.1, "−2": 0.5}, "film's_change": {"furthest_move": "O by 1.28 Å", "move_over_0.5_Å": "4 O and 1 Zn", "bonds_broken": "2 Zn–O", "bonds_made": "3 Zn–O"}, "formation_energy_eV": {"HSE06, relaxed": -0.55}}}, {"charge": "−2", "starting_structures": "39", "it_is": "an oxide ion", "its_anions": [{"atom": "O", "its_metals_(and_how_many_O_each_has)": "Zn at 1.83 Å (4 O), Zn at 1.97 Å (4 O), Zn at 2.01 Å (4 O)", "Bader_charge_e": -1.29}], "from_the_chosen_site_Å": 7.3, "film's_change": {"furthest_move": "O by 0.95 Å", "move_over_0.5_Å": "4 O and 1 Zn", "bonds_broken": "2 Zn–O", "bonds_made": "2 Zn–O"}, "atoms_within_3.5_Å_xyz": "O 0.00 0.00 0.00; Zn 1.26 0.45 -1.25; Zn -1.23 -1.52 -0.21; Zn 0.89 0.19 1.79; Ga -1.78 1.37 -1.14; O -1.97 -1.10 1.59; O -0.25 1.91 -2.04; O -2.39 -0.32 -1.44; Zn -2.06 0.75 2.00; O 2.60 0.86 1.30; O -2.07 2.16 0.50; O -0.32 1.52 2.63; Zn -0.29 2.90 1.25; O 0.77 -1.36 2.92; O 2.48 2.00 -1.39; O -0.85 -3.11 -1.32; O 2.18 -0.44 -2.69", "its_own_atoms'_wavenumbers_cm⁻¹": [624, 455, 229], "highest_filled_Kohn–Sham_level,_where_it's_over_the_valence_edge_and_lies_at_the_defect,_from_the_conduction_edge_eV": {"HSE06": -2.1, "DD-PBE0": -3.31, "HISS": -2.97, "HSE06, relaxed": -2.11}, "formation_energy_eV": {"r²SCAN": -1.85, "HSE06": -2.15, "DD-PBE0": -3.21, "HISS": -3.08, "HSE06, relaxed": -2.17}, "of_which_the_images'_correction_in_r²SCAN_eV": 0.5, "to_add_for_a_free_energy_eV": {"against": "0.2 bar of O₂"}}], "between_the_charges'_forms_in_r²SCAN_Å": {"0 and −1": 7.1, "0 and −2": 7.1, "−1 and −2": 0.5}, "levels_from_the_conduction_edge_eV": {"(0/−2)": {"r²SCAN": -1.42, "HSE06": -1.66, "DD-PBE0": -2.18, "HISS": -2.11, "HSE06, relaxed": -1.66}, "(0/−1)": {"r²SCAN": -1.8, "HSE06": -1.51, "DD-PBE0": -1.93, "HISS": -1.79, "HSE06, relaxed": -1.7}, "(−1/−2)": {"r²SCAN": -1.04, "HSE06": -1.81, "DD-PBE0": -2.44, "HISS": -2.43, "HSE06, relaxed": -1.63}}, "those_levels_over_the_valence_edge_eV": {"(0/−2)": {"r²SCAN": 0.14, "HSE06": 1.11, "DD-PBE0": 1.8, "HISS": 1.55, "HSE06, relaxed": 1.13}, "(0/−1)": {"r²SCAN": -0.24, "HSE06": 1.26, "DD-PBE0": 2.06, "HISS": 1.87, "HSE06, relaxed": 1.1}, "(−1/−2)": {"r²SCAN": 0.51, "HSE06": 0.96, "DD-PBE0": 1.55, "HISS": 1.23, "HSE06, relaxed": 1.17}}, "correlation_energy_U,_the_second_electron's_level_less_the_first's_eV": {"r²SCAN": 0.75, "HSE06": -0.3, "DD-PBE0": -0.51, "HISS": -0.63, "HSE06, relaxed": 0.07}, "stablest_of_these_charges_at_the_conduction_edge,_before_any_hop": {"r²SCAN": "−2", "HSE06": "−2", "DD-PBE0": "−2", "HISS": "−2", "HSE06, relaxed": "−2"}, "those_methods_agree_on_it": true, "notes": ["In r²SCAN the level (0/−1) is under the valence edge, so that charge's holes would rather be in the band."], "note_on_the_runs": "A run of rough relaxations has up to four, with the time of all and the steps of the longest.", "run_times": ["rough r²SCAN relaxations of a search, in our DFT code, 37 runs (156 to 157 atoms): 55 to 3,090 s each on 4 vCPUs (AMD EPYC, Intel Xeon).", "relaxations with a learned potential, and not DFT, 2 runs (157 atoms): 5 to 7 s each on one shared H100.", "r²SCAN relaxation and single point, in our DFT code, 4 runs (156 to 157 atoms): 117 to 392 s each on 8 vCPUs (AMD EPYC, Intel Xeon).", "single points in HSE06, DD-PBE0, HISS, with the search for lower states, in our DFT code, 4 runs (156 to 157 atoms): 37 to 123 s each on one H100.", "HSE06 relaxation and single point, in our DFT code, 5 runs (156 to 157 atoms): 19 to 50 s each on one H100.", "r²SCAN force constants by finite differences, in our DFT code, 3 runs (156 to 157 atoms): 213 to 776 s each on 8 vCPUs (AMD EPYC, Intel Xeon).", "the molecule O₂ in each method, in our DFT code (2 atoms): 43 s on one H200.", "single points in r²SCAN, HSE06, DD-PBE0, HISS, with the search for lower states, in our DFT code (156 atoms): 116 s on one H100.", "single points in HSE06, with the search for lower states, in our DFT code (156 atoms): 42 s on one H100."]}